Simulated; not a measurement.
{"formula": "CuInZrS3", "space_group": "Cmcm", "property": "electric field gradients and quadrupole couplings", "method": {"name": "r²SCAN", "program": "dft", "known_error": "In our tests on 74 crystals, 83 quadrupole couplings of various elements lay typically 10% from the measured ones, and within 25% four times in five, though small ones can be far off."}, "notes": ["The gradients are for atoms at rest. Vzz is the tensor's principal value of largest size. A coupling is the size of eQVzz/h, for the isotope's tabulated quadrupole moment Q (Stone, IAEA, INDC(NDS)-0833, 2021). A site's number counts its element's sites in the structure's order.", "Spin–orbit coupling is left out, which can move the gradients at and beside In. In our tests it moved some heavy elements' by next to nothing, and Bi's in Bi₂Se₃ by over half.", "The remaining notes are on the crystal's structure and ground state.", "r²SCAN puts Cu's and Ag's filled d levels too high, so such a compound's gap is typically 0.6 to 1.1 eV too narrow, and can close."], "caution": "Some of these results are doubtful; see the notes after them.", "values": {"sites": {"Cu": {"Vzz_1e21_V_per_m2": -0.28, "asymmetry": 0.87, "Vzz_axis": "along b", "isotope": "63Cu", "quadrupole_coupling_size_MHz": 1.5, "highest_NQR_line_MHz": 0.842}, "In": {"Vzz_1e21_V_per_m2": -1.96, "asymmetry": 0.62, "isotope": "115In", "quadrupole_coupling_size_MHz": 36.7, "highest_NQR_line_MHz": 5.91}, "Zr": {"Vzz_1e21_V_per_m2": 2.89, "asymmetry": 0.31, "isotope": "91Zr", "quadrupole_coupling_size_MHz": 12.3, "highest_NQR_line_MHz": 3.62}, "S1": {"Vzz_1e21_V_per_m2": -2.65, "asymmetry": 0.23, "isotope": "33S", "quadrupole_coupling_size_MHz": 4.45, "highest_NQR_line_MHz": 2.24}, "S2": {"Vzz_1e21_V_per_m2": 3.52, "asymmetry": 0.23, "isotope": "33S", "quadrupole_coupling_size_MHz": 5.91, "highest_NQR_line_MHz": 2.98}}}, "structure": {"cell": {"a": 3.707, "b": 13.98, "c": 9.779}, "sites": [["Cu", "4c", 0, 0.4616, 0.25], ["In", "4c", 0, 0.74, 0.25], ["Zr", "4a", 0, 0, 0], ["S", "4c", 0, 0.0631, 0.25], ["S", "8f", 0, 0.3756, 0.0522]], "relaxed_in": "r²SCAN", "starting_structure": "a calculated one from the Alexandria database"}, "ground_state": {"method": "r²SCAN", "program": "dft", "energy_above_hull_meV_per_atom": 25, "magnetic_order": "none"}, "notes_on_the_results": {"notes": ["By Löwdin's projections, Cu's d orbitals hold 9.72 electrons, and dxy + dx²−y² − (dxz + dyz)/2 − dz² is −0.02, with z along the axis of Vzz. These counts move charge from anions to cations, so they compare only between sites with like neighbours, and to about 0.03 electron. A positive imbalance makes Vzz more positive, but uneven p orbitals, which aren't counted, often outweigh it.", "Where the asymmetry is near 1, Vzz's sign and axis say little."]}, "run_times": {"this_property": ["r²SCAN single point with electric field gradients (12 atoms, 160 k-points): 20 s on 4 vCPUs (AMD EPYC).", "r²SCAN single point (12 atoms, 160 k-points): 27 s on 4 vCPUs (AMD EPYC).", "Together these used 3.1 vCPU-minutes."]}}